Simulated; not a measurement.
{"formula": "Ti5WSn2", "space_group": "I4/mmm", "property": "Mössbauer parameters", "of": {"nucleus": "119Sn"}, "method": {"name": "r²SCAN", "program": "dft", "known_error": "In our tests its isomer shifts missed 27 measured ones by 0.12 mm/s on average, and its splittings were typically a quarter off, and too large for tin(II)."}, "notes": ["The parameters are for atoms at rest. Velocities are for the γ ray of 23.87 keV. The splitting has the sign of eQVzz, for the excited level's tabulated quadrupole moment Q of −132 mb (Stone, IAEA, INDC(NDS)-0833, 2021).", "The hyperfine field rests on the calculated magnetic order, leaves out its orbital and dipolar parts, and isn't given as a value. At Sb in Pd₂MnSb it was 15% too large (Phys. Rev. C 13, OSTI 7362589).", "The isomer shift is against CaSnO₃ or SnO₂, from the density at the nucleus by a straight line that is fitted to the measured shifts of 27 sites. How well it ranks similar crystals hasn't been tested.", "Spin–orbit coupling is left out, which can move the gradients at and beside W and Sn. In our tests it moved some heavy elements' by next to nothing, and Bi's in Bi₂Se₃ by over half."], "caution": "Some of these results are doubtful; see the notes after them.", "structure": {"cell": {"a": 4.797, "c": 12.205}, "sites": [["Ti", "2a", 0, 0, 0], ["Ti", "8g", 0, 0.5, 0.1158], ["W", "2b", 0, 0, 0.5], ["Sn", "4e", 0, 0, 0.2498]], "relaxed_in": "r²SCAN", "starting_structure": "a calculated one from the Alexandria database"}, "values": {"sites": {"Sn": {"isomer_shift_mm_per_s": 1.65, "quadrupole_splitting_mm_per_s": 0.67, "Vzz_1e21_V_per_m2": -8.06, "asymmetry": 0, "Vzz_axis": "along c (along its bonds to Ti and W)", "contact_hyperfine_field_T": null}}}, "ground_state": {"method": "r²SCAN", "program": "dft", "energy_above_hull_meV_per_atom": 67, "magnetic_order": "ferromagnetic", "kind_of_order_is_decided_in_this_method": false}, "notes_on_the_results": {"notes": ["The run for the nuclei lost most of the crystal's weak moments, so its values aren't those of the magnetic state.", "At Sn the calculation gives a contact hyperfine field of zero.", "By Löwdin's projections, Sn's valence shell holds 1.38 s and 3.22 p electrons, of which the p orbital along the axis of Vzz holds 1.14 electrons, and the two across it 1.04 each on average. These counts move charge from anions to cations, so they compare only between sites with like neighbours, and to about 0.03 electron. In our tests an imbalance of under 0.2 electron followed the gradient poorly. In a few test crystals an s electron was worth about +3.6 mm/s of shift, and a p electron −0.4.", "The remaining notes are on the crystal's structure and ground state.", "The magnetic order is undecided, since the lowest states are too close to rank with confidence. DFT often gives a metal weak moments that the real one lacks, so this one's may not be real."]}, "run_times": {"this_property": ["r²SCAN single point with electric field gradients, 2 runs (8 atoms, spin-polarised): 71 s (1,600 k-points) and 95 s (3,087 k-points) on 16 vCPUs (AMD EPYC).", "r²SCAN single point (8 atoms, 800 k-points, spin-polarised): 96 s on 4 vCPUs (AMD EPYC).", "Together these used 51 vCPU-minutes."]}}